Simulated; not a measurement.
{"formula": "Li2In2Te3Se", "space_group": "C2", "property": "band gap under pressure", "method": {"name": "r²SCAN+rVV10, from cells of slightly less and more volume with the shape and atoms relaxed, at 0 K", "program": "dft", "known_error": "In our tests of r²SCAN on nine mostly stiff crystals without moments, the gap's dE/d ln V was on average 1.0 eV from the measured one and its dE/dP 7 meV per GPa, though a soft crystal's error per GPa can be many times that."}, "notes": ["The slopes leave out spin–orbit coupling, which can change them.", "The remaining notes are on the crystal's structure and ground state.", "The gap in r²SCAN+rVV10 is typically 20 to 30% too narrow, by our tests.", "With spin–orbit coupling a gap in r²SCAN+rVV10 is usually too narrow, so it needn't be nearer the real one than the gap without."], "values": {"gap_slope_with_pressure_meV_per_GPa": 67.7, "gap_slope_with_log_volume_eV": -2.0, "least_direct_gap_slope_with_log_volume_eV": -2.0, "hydrostatic_bulk_modulus_GPa": 29.5}, "structure": {"cell": {"a": 13.754, "b": 6.384, "c": 6.272, "beta": 116.35}, "sites": [["Li", "4c", 0.1142, 0, 0.8449], ["In", "4c", 0.1236, 0.5269, 0.3813], ["Te", "2a", 0, 0.2643, 0], ["Te", "4c", 0.2495, 0.2708, 0.7659], ["Se", "2b", 0, 0.764, 0.5]], "relaxed_in": "r²SCAN+rVV10", "starting_structure": "a calculated one from the Open Quantum Materials Database"}, "ground_state": {"method": "r²SCAN+rVV10", "program": "dft", "energy_above_hull_meV_per_atom": 5, "band_gap_eV": 1.86, "band_gap_with_spin_orbit_eV": 1.68, "magnetic_order": "none"}, "notes_on_the_results": {"notes": ["With 2% less and more volume (steps of 0.02 in ln V), and the shape and atoms relaxed, the pressure changes by +0.62 and −0.56 GPa, which is a bulk modulus of 29.5 GPa. Each 1% of volume changes a by 0.24%, b by 0.36% and c by 0.42%, and the angles too.", "The r²SCAN+rVV10 gap changes by +40 meV when squeezed and by −40 meV when stretched, so dE/d ln V is −2.00 eV and dE/dP is 67.7 meV per GPa.", "The gap stays direct, so the least direct gap has nearly the same slope."]}, "run_times": {"this_property": ["r²SCAN+rVV10 relaxation in a fixed cell, 7 runs (8 atoms, 147 k-points): from 6 s (1 step) to 72 s (5 steps) on 16 vCPUs, summing to 3.3 min.", "r²SCAN+rVV10 single point with band energies, 3 runs (8 atoms, 36 k-points, bands at 58 k-points): 28 to 29 s each on 4 vCPUs (Intel Xeon), summing to 85 s.", "Together these used 58 vCPU-minutes."]}}